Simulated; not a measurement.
{"formula": "LaTiF6", "space_group": "Immm", "property": "magnetic ordering temperature, exchange couplings and magnons", "method": {"name": "r²SCAN+U (U = 1.4 eV on Ti) fit to collinear orders' energies, with a classical Monte Carlo", "program": "The DFT code and UppASD 6.0.2", "known_error": "On oxides and fluorides with a U it was mostly too low, and came within a quarter of the measured ordering temperature for 7 of 9 in our first test but only 1 of 11 in a second, where it gave 0.1 to 2 times the measured one, and it was far too high for a ferromagnetic iodide."}, "notes": ["These values belong to the calculated collinear order, which may well not be the real one, and another order would have others.", "The couplings are from the energies of collinear orders, with the relaxed crystal held. 16 runs were made, in cells of up to 32 atoms. The k-meshes have 16 to 36 points.", "The model leaves out anisotropy, which can hold a collinear order against a small gain.", "The Curie–Weiss temperature is much rougher than an ordering temperature, and can have the wrong sign where couplings compete.", "A coupling's neighbours are the number of such pairs that an atom of its first site has, on average.", "With the same couplings, quantum spins S would have mean-field and Curie–Weiss temperatures (S + 1)/S times as large as these classical ones.", "With a U the couplings and magnons may still be too strong. Classical spins order too low, which can hide that in the temperature.", "The remaining notes are on the crystal's structure and ground state.", "In our tests on five chlorides and bromides, the gap in r²SCAN with a U was up to 1.5 eV too narrow. We have tested no fluoride, whose gap may be several eV too narrow.", "r²SCAN+U can choose the wrong magnetic order, or give one to a crystal that really has none.", "A U can give moments to a compound with one d electron that really has none, as it does the metal SrVO₃, and VO₂, whose ions really pair.", "With a U, an order of the d orbitals can distort a crystal far more than it really does."], "caution": "Some of these results are doubtful; see the notes after them.", "values": {"curie_temperature_K": null, "mean_field_temperature_K": null, "curie_weiss_temperature_K": -0.72, "model_keeps_the_order": false, "magnon_bandwidth_meV": null, "mean_spins_with_what_they_induce_μB": {"Ti": 1.0}, "chief_couplings": [{"pair": "Ti–Ti", "distance_Å": 6.02, "neighbours": 2, "J_meV": 0.0}, {"pair": "Ti–Ti", "distance_Å": 6.1, "neighbours": 8, "J_meV": -0.02}, {"pair": "Ti–Ti", "distance_Å": 6.17, "neighbours": 2, "J_meV": 0.0}, {"pair": "Ti–Ti", "distance_Å": 8.62, "neighbours": 4, "J_meV": 0.0}, {"pair": "Ti–Ti", "distance_Å": 8.64, "neighbours": 2, "J_meV": -0.01}]}, "structure": {"cell": {"a": 6.021, "b": 6.168, "c": 8.638}, "sites": [["La", "2a", 0, 0, 0], ["Ti", "2c", 0.5, 0.5, 0], ["F", "4i", 0, 0, 0.2683], ["F", "8n", 0.2746, 0.269, 0]], "relaxed_in": "r²SCAN+U (U = 1.4 eV on Ti)", "starting_structure": "a calculated one from the Alexandria database"}, "ground_state": {"method": "r²SCAN+U", "program": "dft", "energy_above_hull_meV_per_atom": 99, "magnetic_order": "ferromagnetic", "kind_of_order_is_decided_in_this_method": false}, "notes_on_the_results": {"notes": ["They are fitted to E = −Σ J e·e over pairs of unit vectors, so a positive J favours parallel spins. There are 5 couplings, out to 8.6 Å, which take in those of longer bonds. The fit misses the energies by 0.00 meV per spin, where those energies span 0.17 meV per spin. One of the orders lies 0.17 meV per spin below the calculated order.", "All of one atom's couplings add up to: Ti −0.19 meV.", "Cooled in UppASD, the model ends in another collinear order, 0.17 meV per spin below this order. In that state the Ti–Ti pairs at 6.10 Å that are parallel in this order have a mean cosine of −1.00.", "In a classical Monte Carlo (UppASD) the cooled state orders at 0.41 K, against 0.56 K in mean field. Since that state isn't the collinear order that was calculated, neither of its temperatures is given as a value.", "The remaining notes are on the crystal's structure and ground state.", "The crystal's relaxation began in space group Fm-3m with 8 atoms in the primitive cell, and didn't keep that symmetry.", "The magnetic order is undecided, since the lowest states are too close to rank with confidence.", "The gap depends on the order: in r²SCAN+U and on the same k-points, another state, with opposed spins and no net moment, has a gap that is 0.06 eV wider."]}, "run_times": {"this_property": ["r²SCAN+U single point, 12 runs (spin-polarised): from 15 s (16 atoms, 30 k-points) to 44 s (32 atoms, 16 k-points) on 4 vCPUs (AMD EPYC), summing to 5.0 min.", "r²SCAN+U single point, 4 runs (32 atoms, 18 k-points, spin-polarised): 13 to 16 s each on 16 vCPUs (AMD EPYC), summing to 59 s.", "UppASD, classical Heisenberg Monte Carlo temperature scan with the model's ground state (1 spin and 9 couplings per cell, supercells of some thousands of spins): 30 s on 16 vCPUs (AMD EPYC).", "Together these used 44 vCPU-minutes."]}}